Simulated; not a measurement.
{"formula": "Rb2ThRe2N6", "space_group": "C2/m", "property": "refractive index and optical absorption", "method": {"name": "r²SCAN by independent particles, moved to HSE06's gap, without excitons, local fields, phonons or spin–orbit coupling", "program": "dft", "known_error": "In our tests on 54 crystals with direct gaps over 1.2 eV, it missed the refractive index measured below the gap by 3% on average, while Abbe numbers were about a quarter too high, and absorption near the edge was often only half the measured."}, "notes": ["If p, d or f levels of Re form a band edge, spin–orbit coupling mixes them, which can brighten a weak or forbidden transition, though not one that parity forbids, and can shrink the spread between polarisations.", "The onsets share the error of HSE06's gap. In our tests on 150 semiconductors to which it gave 1 to 4 eV, HSE06 missed the measured gap by 0.3 eV on average, and was up to about 1 eV too narrow in ionic ones.", "Coordinates of k are in the reciprocal axes of the conventional cell.", "The remaining notes are on the crystal's structure and ground state.", "The gap in r²SCAN is typically 20 to 30% too narrow, by our tests."], "caution": "Some of these results are doubtful; see the notes after them.", "values": {"refractive_index_at_long_wavelengths": 2.33, "electronic_permittivity": 5.42, "refractive_index_at_589_nm": 2.49, "refractive_index_at_589_nm_by_polarisation": {"nearly perpendicular to the ab plane": 2.17, "at 5° from a": 2.62, "along b": 2.64}, "birefringence_at_long_wavelengths": 0.386, "birefringence_at_589_nm": 0.475, "abbe_number": null, "onset_of_direct_absorption_at_1_per_μm_eV": 2.9, "onset_above_band_gap_eV": 0.75, "onset_of_direct_absorption_at_10_per_μm_eV": 3.26, "direct_absorption_at_589_nm_per_μm": 0, "efficiency_of_an_ideal_solar_cell_0.5_μm_thick_by_direct_absorption_percent": 4.9}, "structure": {"cell": {"a": 11.014, "b": 6.316, "c": 7.418, "beta": 121.36}, "sites": [["Rb", "4i", 0.2126, 0, 0.6726], ["Th", "2a", 0, 0, 0], ["Re", "4i", 0.4437, 0, 0.2897], ["N", "4i", 0.2584, 0, 0.1844], ["N", "8j", 0.0106, 0.2642, 0.2432]], "relaxed_in": "r²SCAN", "starting_structure": "a calculated one from the Alexandria database"}, "ground_state": {"method": "r²SCAN", "program": "dft", "energy_above_hull_meV_per_atom": 33, "magnetic_order": "none"}, "notes_on_the_results": {"notes": ["Every transition is moved up by 0.77 eV, which makes the least direct gap 2.66 eV, as in HSE06. The band gap in HSE06 is 2.14 eV, and without phonons nothing is absorbed between the two.", "The transition across r²SCAN's least direct gap, at the zone-boundary point k = (0.5, 0.5, 0), is weak: its Kane energy 2|p|²/m is 0.06 eV, as a mean over polarisations. The first transition at that point whose mean Kane energy is 1 eV or more lies 1.15 eV higher.", "Some polarisation reaches 1 per μm at 2.76 eV, and at 3.04 eV all of them do, a spread of 0.28 eV. The first polarisation lies at 25° from a and the last at 54° from c, 88° apart.", "Up to 10 eV, the mean ε₂, smoothed by 0.1 eV, has peaks of 6.2 at 4.7 eV, 8.3 at 5.9 eV and 4.5 at 8.1 eV.", "The mean index rises by 0.1577 from 656 to 486 nm, for an Abbe number of 9.4, which doesn't count, since the crystal absorbs at or near those wavelengths.", "Sunlight (AM1.5G) offers 11.7 mA/cm² above the band gap of 2.14 eV, of which a film 500 nm thick on a mirror, with no reflection at its front, absorbs 3.0 by direct transitions. With only the radiative loss of a perfect absorber with that gap, a film's efficiency would be 4.9%. With so indirect a gap a real film also absorbs with a phonon's help, as silicon does, and could be far more efficient.", "Spin–orbit coupling, which is left out, narrows the least direct gap by 0.07 eV, and may move the onsets by as much."]}, "run_times": {"this_property": ["HSE06 single point with band energies (11 atoms, 75 k-points, bands at 5 k-points): 27 s on 16 vCPUs (Intel Xeon).", "r²SCAN single point with independent-particle optics (11 atoms, 100 k-points, 110 bands, k·p interpolation between the k-points): 98 s on 4 vCPUs (Intel Xeon).", "r²SCAN single point with independent-particle optics (11 atoms, 100 k-points, 1 k-point for the optics, 41 empty bands): 24 s on 4 vCPUs (Intel Xeon).", "Together these used 15 vCPU-minutes."]}}